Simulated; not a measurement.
{"material": "amorphous Ta₈₉La₁₁ oxide", "nominal_atomic_percent": {"La": 3.24, "O": 70.5, "Ta": 26.25}, "how_its_cells_were_made": "The learned potential PET-MAD-S 1.6 cooled 6 melts of about 102 atoms (starting temperature 4200 to 4500 K) at 93 to 99 K/ps, with its pressure corrected to DFT's, to 45% of their starting temperature, and then to 300 K in a few ps. VASP, in r²SCAN+rVV10 without spin, then relaxed each glass's atoms and volume at 0 K. Springs kept the hot anions from pairing. So fast a quench leaves more disorder than a real glass has, and the composition may really crystallise or unmix.", "cell": "Number 2 of 6. One cell's values scatter about the glass's.", "atoms_in_the_cell": {"La": 4, "O": 71, "Ta": 26}, "structure": {"method": "A learned potential's quench, last relaxed in r²SCAN+rVV10 by our DFT code.", "cubic_cell_side_angstrom": 11.609, "positions_angstrom": {"La": [[4.84, 0.11, 2.83], [1.1, 5.65, 2.16], [9.24, 0.75, 7.88], [5.83, 5.97, 5.79]], "O": [[3.21, 0.62, 11.06], [6.94, 5.81, 11.49], [6.42, 10.09, 2.57], [4.11, 7.56, 6.05], [10.73, 6.18, 3.19], [1.88, 3.74, 3.44], [4.05, 2.31, 1.52], [1.85, 7.68, 2.98], [8.59, 7.99, 2.81], [7.78, 2.62, 8.63], [5.34, 2.22, 9.46], [3.51, 5.09, 1.8], [8.5, 7.84, 11.07], [2.63, 0.51, 7.29], [1.19, 9.33, 7.65], [1.05, 10.46, 10.08], [7.13, 3.91, 6.4], [8.73, 3.48, 3.74], [5.91, 3.51, 0.05], [4.37, 11.46, 5.37], [6.02, 0.92, 0.05], [5.21, 10.42, 10.18], [7.79, 7.57, 8.03], [5.9, 7.88, 9.82], [9.77, 9.12, 7.92], [11.4, 7.3, 8.37], [8.7, 1.81, 5.51], [0.67, 0.06, 0.85], [0.52, 10.29, 3.51], [0.53, 0.74, 5.49], [5.76, 4.33, 2.53], [6.55, 1.3, 3.67], [2.19, 2.69, 5.92], [11.35, 11.28, 7.91], [9.82, 3.01, 7.43], [0.22, 1.57, 3.06], [8.21, 0.99, 10.41], [5.19, 2.25, 6.82], [1.57, 5.62, 9.65], [11.1, 8.25, 10.59], [5.66, 7.17, 1.65], [4.63, 4.69, 8.18], [10.76, 7.08, 5.72], [9.38, 6.17, 9.43], [3.55, 7.16, 8.91], [11.48, 5.9, 0.25], [4.28, 5.89, 11.09], [9.29, 5.29, 7.13], [8.61, 10.88, 6.24], [2.2, 9.88, 5.41], [11.0, 3.62, 5.13], [8.63, 8.16, 5.8], [4.31, 4.63, 4.72], [7.16, 5.01, 8.91], [8.4, 5.61, 4.79], [10.38, 9.93, 1.41], [3.29, 3.55, 10.49], [4.11, 9.34, 3.91], [7.49, 10.59, 8.69], [8.27, 2.09, 1.57], [3.83, 1.97, 4.07], [3.89, 9.67, 7.88], [10.02, 10.52, 10.09], [6.3, 7.65, 4.34], [3.06, 9.13, 11.0], [8.72, 3.68, 10.77], [10.92, 4.29, 9.51], [2.74, 10.35, 1.83], [7.8, 10.13, 0.11], [9.48, 0.19, 3.13], [6.09, 9.52, 6.3]], "Ta": [[7.44, 6.78, 9.93], [7.81, 9.48, 7.04], [6.09, 3.35, 8.15], [8.96, 3.76, 5.67], [11.22, 11.45, 2.43], [3.75, 1.52, 5.96], [6.9, 11.14, 10.49], [9.49, 6.98, 4.23], [9.12, 4.16, 8.86], [3.43, 5.37, 9.55], [8.32, 1.65, 3.59], [4.22, 9.36, 5.97], [6.73, 8.31, 2.73], [1.23, 11.09, 6.7], [0.79, 2.58, 4.61], [4.23, 8.84, 9.54], [9.64, 9.34, 11.43], [11.37, 6.06, 10.05], [2.28, 9.36, 3.42], [5.43, 5.39, 0.99], [4.34, 2.21, 11.24], [2.12, 10.81, 11.53], [7.58, 2.43, 11.54], [11.43, 9.41, 8.92], [9.75, 7.17, 7.33], [3.96, 3.75, 3.15]]}}, "density": {"method": "The volume that VASP's r²SCAN+rVV10 gave after the learned potential's quench.", "known_error": "It was 4% from the measured density (root mean square) in 45 oxide glasses and dense films.", "g_per_cm3": 6.79}, "thermal_conductivity": {"method": "Calculated by the harmonic theory of Allen and Feldman, in r²SCAN+rVV10 without spin, by our plane-wave PAW DFT code. That relaxed the cell's atoms again at its volume, to 0.003 eV/Å, and found its force constants by perturbation theory, at 500 eV and Γ. They were interpolated to 4×4×4 wavevectors, with the long-ranged forces of the Born charges. A mode's diffusivity sums its couplings to the others by the heat flux, and we gave that sum's delta function a Gaussian's standard deviation of 1 meV, which is four spacings of the lower half of the modes. The modes have Bose–Einstein statistics, and the structure is frozen at every temperature. Anharmonicity, the long free paths of sound waves, any electrons' heat and a film's interfaces are left out.", "known_error": "It usually reads low, and it failed its check on films. For about 55 bulk oxide glasses at room temperature, it gave a median 0.8 of the measured value, and 0.65 to 1.1 for eight in ten. About a quarter of those were measured as diffusivities, which we multiplied by our own heat capacities. For 19 oxide and nitride films the median was 0.8 too, but that range was 0.5 to 1.6, and it predicted the changes between one laboratory's films no better than assuming none. In–Zn and In–Ga–Zn oxides read 0.45 to 0.75, and no oxide of Hf or Zr could be checked. Other temperatures are nearly unchecked, and the cold values can be much lower still, as Si₃N₄'s was at 100 K.", "at_300_k_w_per_m_k": 0.595, "along_x_y_and_z_at_300_k_w_per_m_k": [0.575, 0.618, 0.593], "by_temperature_w_per_m_k": {"100 K": 0.327, "150 K": 0.428, "200 K": 0.501, "250 K": 0.555, "300 K": 0.595, "400 K": 0.65, "500 K": 0.682, "600 K": 0.702}}, "dielectric_response": {"method": "Perturbation theory in r²SCAN+rVV10 by our DFT code, on a shifted 2×2×2 mesh, with the ions' part from the harmonic modes at Γ. One soft mode can dominate that part in a cell.", "known_error": "These weren't themselves checked against measurements. In 356 oxide cells both constants were a median 2% above those of a method in VASP, whose static constant erred by about 25% against measured oxides. That one was 1.6 to 1.8 times too high for five of nine films with much La or Zr, and only 0.4 to 0.6 of the four highest measured constants, those of Nb₂O₅, SrTa₂O₆, LaLuO₃ and a bismuth borate.", "electronic_dielectric_constant": 3.9, "static_dielectric_constant": 18.5, "mean_born_charges_e": {"La": 4.53, "O": -2.41, "Ta": 5.88}}, "run_times": ["r²SCAN+rVV10 relaxation, perturbation theory with a field and Allen–Feldman sums in our DFT code (101 atoms): 1,057 s on 16 vCPUs (AMD EPYC)."]}